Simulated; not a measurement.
{"molecule": "SiCl3(OiPr)", "what": "The cross section and rate for the ionisation of trichloro(isopropoxy)silane by electrons, with its polarisability, in the gas", "formula": "C3H7Cl3OSi", "ligands": {"OiPr": "isopropoxo"}, "about": "Each species is calculated as one molecule in vacuum, in its lowest form found. Molecules are chosen to fill series, and some have never been made.", "series": ["The ions of MCl3(OiPr), in the gas", "The ions of Si(OiPr)X3, in the gas", "The ions of SiCl3X, in the gas"], "method": {"structure": "The lowest form found of the neutral, a singlet, from starts that the learned potential OrbMol-v2 proposed. It was relaxed in ωB97X-D3(BJ), in PySCF.", "cross_section": "The binary-encounter-Bethe (BEB) model of Kim and Rudd (Phys. Rev. A 50, 3954), a formula with no fitted constant, on the binding and kinetic energies of Hartree–Fock orbitals from PySCF 2.15.1. Those are in def2-TZVP. The level with the largest share (73%) of the orbital that ωB97X-D3(BJ)'s ion lacks is moved to ωB97M-V's vertical ionisation energy, as is any that lies above that, and the others keep Hartree–Fock's energies, which are often too deep. The rates depend strongly on those levels, so they're rougher than the peak. It's the total over all the ions that a collision gives, but leaves out excitation followed by autoionisation. Orbitals of like energies are listed together. Atoms beyond Ne have that basis uncontracted, and SBKJC core potentials, after Huo and Kim (Chem. Phys. Lett. 319, 576). Ionisation from those cores is left out.", "on_G₀W₀'s_levels": "The same sum, on ωB97X-D3(BJ)'s orbitals in that basis, with their binding energies from PySCF's G₀W₀ (density-fitted, by analytic continuation), and with no level moved. Each estimates a band of the photoelectron spectrum, without spin–orbit coupling, though beyond about 20 eV a real band often breaks up into satellites. Levels that DFT puts deeper than 40 eV only keep DFT's energies, and are marked so. A level's make-up is Löwdin's, in the free atoms' orbitals.", "dipole_and_polarisability": "ωB97M-V without its VV10 term, in PySCF, with all electrons in x2c-TZVPPall and diffuse functions. The polarisability is the electronic part alone, from the dipole in small static fields."}, "checks_against_measurements": ["On 13 measured peak cross sections of main-group molecules (etchants, CO2 and halides of Si, Ga, Ge and Sn), BEB on Hartree–Fock's levels is off by a mean of 1.54 Å² (20.6%), and it misses the limits that were set beforehand (20% in values, 50% in their differences, and 85% of those with the right sign). Its mean signed error is -9.8%, and its largest is 3.71 Å². Its differences between related molecules are 38% off, and 10 of the 11 that are clearly not zero have the right sign. On those 13, BEB on G₀W₀'s levels is off by 22.7%, and misses the limits too. On 7 more (alcohols, oxides of nitrogen and C2H2), which are too few to judge, the two are off by 12.5% and 20.6%, or 16.1% and 19.5% with a rough value for SiMe4.", "The rates, and the cross sections away from the peak, aren't checked.", "On 240 measured photoelectron bands up to 20 eV, of 50 small closed-shell molecules with no metal (matched in order), G₀W₀ is off by a mean of 0.24 eV (1.6%) and at most 1.0 eV, which passes the limit of 3% that was set beforehand. On 58 measured first bands of closed shells, many with heavy atoms, G₀W₀ is off by a mean of 0.15 eV (1.3%) and at most 0.5 eV, which passes the limit of 3% that was set beforehand. Radicals' aren't checked.", "On 16 measured polarisabilities (of hydrides, halides, three metallocenes and OsO4), ωB97M-V is off by a mean of 0.31 Å³ (3.6%), which passes the limit of 6% that was set beforehand, as do its trends. It had no case like this one, so this counts as unchecked."], "vertical_ionisation_energy_eV": {"ωB97M-V": 10.91, "PBE0-D3(BJ)": 10.55, "r²SCAN-D4": 10.21, "B2GP-PLYP-D3(BJ)": 11.03, "CCSD(T)": 11.09}, "Hartree–Fock_orbitals_[binding_eV,kinetic_eV,electrons]": [[12.5, 26.9, 2], [12.5, 38.2, 2, "moved to the ionisation energy"], [12.9, 25.6, 2], [13.0, 37.7, 2], [13.1, 32.0, 2], [13.7, 24.7, 6], [14.3, 33.6, 2], [14.8, 35.2, 2], [15.0, 27.3, 2], [15.3, 31.6, 2], [15.6, 24.0, 2], [16.0, 28.0, 2], [17.3, 36.1, 4], [17.9, 23.7, 2], [20.3, 33.2, 2], [22.4, 39.5, 2], [25.9, 35.3, 2], [28.9, 39.4, 2], [30.1, 14.9, 4], [31.2, 13.7, 2], [37.7, 67.4, 2], [306.3, 435.9, 6], [559.9, 794.4, 2]], "BEB_cross_section_Å²": {"12 eV": 0.105, "15 eV": 1.36, "20 eV": 5.77, "30 eV": 12.5, "50 eV": 18.4, "70 eV": 19.8, "100 eV": 19.5, "200 eV": 15.5, "500 eV": 9.09, "1000 eV": 5.5}, "its_peak": {"eV": 77, "Å²": 19.9}, "BEB_rate_coefficient_for_Maxwellian_electrons_m³_per_s": {"kT = 2 eV": {"value": 2e-16, "with_the_methods'_highest_and_lowest_ionisation_energies": [1.9e-16, 2.3e-16]}, "kT = 3 eV": {"value": 2.3e-15, "with_the_methods'_highest_and_lowest_ionisation_energies": [2.3e-15, 2.5e-15]}, "kT = 5 eV": {"value": 1.9e-14, "with_the_methods'_highest_and_lowest_ionisation_energies": [1.9e-14, 2e-14]}, "kT = 10 eV": {"value": 1.2e-13, "with_the_methods'_highest_and_lowest_ionisation_energies": [1.2e-13, 1.2e-13]}}, "on_G₀W₀'s_levels": {"G₀W₀_levels_[binding_eV,kinetic_eV,electrons,make-up]": [[11.3, 48.3, 2, "44% O 2p, 30% Cl 3p"], [11.8, 25.4, 2, "99% Cl 3p"], [12.0, 42.1, 2, "31% O 2p, 25% Cl 3p"], [12.3, 28.0, 4, "80% Cl 3p"], [12.9, 24.2, 4, "85% Cl 3p"], [12.9, 26.8, 2, "83% Cl 3p"], [13.3, 33.6, 2, "51% C 2p, 31% H 1s"], [13.7, 38.3, 2, "30% O 2p, 27% C 2p"], [14.3, 27.8, 2, "58% C 2p, 36% H 1s"], [14.3, 31.4, 2, "36% C 2p, 25% H 1s"], [14.8, 24.6, 4, "55% Cl 3p"], [15.7, 34.0, 2, "35% C 2p, 28% O 2p"], [16.1, 33.2, 2, "50% C 2p"], [16.7, 25.2, 2, "43% Cl 3p"], [18.5, 31.0, 2, "29% C 2p, 21% O 2p"], [20.2, 40.5, 2, "25% C 2s, 24% O 2p"], [22.9, 36.1, 2, "48% C 2s, 32% H 1s"], [25.2, 40.9, 2, "53% C 2s, 20% H 1s"], [25.5, 15.1, 4, "84% Cl 3s"], [26.4, 14.1, 2, "73% Cl 3s"], [31.9, 66.7, 2, "63% O 2s"], [280.3, 435.5, 6, "99% C 1s", "DFT's"], [523.5, 793.8, 2, "100% O 1s", "DFT's"]], "BEB_cross_section_Å²": {"12 eV": 0.0701, "15 eV": 2.1, "20 eV": 7.3, "30 eV": 14.8, "50 eV": 21.1, "70 eV": 22.4, "100 eV": 21.7, "200 eV": 17.1, "500 eV": 9.95, "1000 eV": 6.0}, "its_peak": {"eV": 74, "Å²": 22.4}, "BEB_rate_coefficient_for_Maxwellian_electrons_m³_per_s": {"kT = 2 eV": 2.8e-16, "kT = 3 eV": 3.1e-15, "kT = 5 eV": 2.5e-14, "kT = 10 eV": 1.4e-13}, "agreement": "Its first level, at 11.30 eV, is 4% above ωB97M-V's vertical ionisation energy. Its peak is 13% above that on Hartree–Fock's levels, and its rate at kT = 3 eV is 33% above theirs."}, "in_ωB97M-V": {"dipole_moment_D": 2.23, "mean_polarisability_Å³": 15.5}, "atoms_in_ωB97X-D3(BJ)_Å": "Si 0.000 0.000 0.000; Cl -0.897 0.939 -1.542; Cl -0.201 1.113 1.688; Cl 1.990 -0.174 -0.370; C 0.234 -3.638 0.494; C -0.282 -2.390 1.190; C -1.476 -2.644 2.096; O -0.685 -1.442 0.172; H 1.090 -3.395 -0.153; H 0.557 -4.385 1.236; H -0.560 -4.080 -0.128; H 0.536 -1.944 1.786; H -1.209 -3.358 2.890; H -2.311 -3.062 1.512; H -1.811 -1.708 2.565", "run_times": ["ωB97X-D3(BJ) relaxations of a neutral species, with its vibrations, and its single points in four functionals and with spin–orbit coupling, and its ions at that structure, its Hartree–Fock orbitals and its dipole in small fields, in PySCF (15 atoms): 649 s on 8 vCPUs (AMD EPYC).", "ωB97X-D3(BJ) single points of a neutral and its cation, with the neutral's Hartree–Fock orbitals and G0W0 levels, in PySCF (15 atoms): 134 s on 8 vCPUs (AMD EPYC)."]}